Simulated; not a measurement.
{"formula": "Zr4P3S", "space_group": "R-3m", "property": "electric field gradients and quadrupole couplings", "method": {"name": "r²SCAN", "program": "our DFT code", "known_error": "In our tests on 74 crystals, 83 quadrupole couplings of various elements lay typically 10% from the measured ones, and within 25% four times in five, though small ones can be far off."}, "notes": ["The gradients are for atoms at rest. Vzz is the tensor's principal value of largest size. A coupling is the size of eQVzz/h, for the isotope's tabulated quadrupole moment Q (Stone, IAEA, INDC(NDS)-0833, 2021). A site's number counts its element's sites in the structure's order."], "structure": {"cell": {"a": 3.734, "c": 36.886}, "sites": [["Zr", "6c", 0, 0, 0.1205], ["Zr", "6c", 0, 0, 0.3772], ["P", "3a", 0, 0, 0], ["P", "6c", 0, 0, 0.2503], ["S", "3b", 0, 0, 0.5]], "relaxed_in": "r²SCAN", "starting_structure": "a calculated one from the Alexandria database"}, "values": {"sites": {"Zr1": {"Vzz_1e21_V_per_m2": 0.97, "asymmetry": 0.0, "isotope": "91Zr", "quadrupole_coupling_size_MHz": 4.11, "highest_NQR_line_MHz": 1.23}, "Zr2": {"Vzz_1e21_V_per_m2": -0.31, "asymmetry": 0.0, "isotope": "91Zr", "quadrupole_coupling_size_MHz": 1.33, "highest_NQR_line_MHz": 0.4}, "P1": {"Vzz_1e21_V_per_m2": -0.2, "asymmetry": 0.0}, "P2": {"Vzz_1e21_V_per_m2": 0.51, "asymmetry": 0.0}, "S": {"Vzz_1e21_V_per_m2": 0.47, "asymmetry": 0.0, "Vzz_axis": "along c", "isotope": "33S", "quadrupole_coupling_size_MHz": 0.787, "highest_NQR_line_MHz": 0.393}}}, "ground_state": {"method": "r²SCAN", "program": "our DFT code", "energy_above_hull_meV_per_atom": 83, "magnetic_order": "none"}, "repeats": [{"of": "a calculation of field gradients", "report": ["Electric field gradients at S, by VASP in r²SCAN, for the crystal at rest. Vzz is the tensor's principal value of largest size, in 10²¹ V/m², and η its asymmetry. C_Q is the size of eQVzz/h, for ³³S, which has spin 3/2 and Q = −69.4 mb. Every atom is held where it was in our DFT code's calculation of the field gradients.", "S: Vzz = +0.44 along c and η = 0, so ³³S has C_Q = 0.745 MHz and its NQR line at 0.372 MHz.", "Vzz at other sites: Zr1 +0.92, Zr2 −0.32, P1 −0.21, P2 +0.51.", "In our tests in r²SCAN, gradients of under 10²¹ V/m² differed between the two codes by 0.09 × 10²¹ or more at one site in ten.", "The number of sites follows from the structure, which the repeat holds, so it isn't checked."]}], "notes_on_the_results": {"notes": ["By Löwdin's projections, S's p orbital along the axis of Vzz holds 1.57 electrons, and the two across it 1.60 each on average. These counts move charge from anions to cations, so they compare only between sites with like neighbours, and to about 0.03 electron. In our tests an imbalance of under 0.2 electron followed the gradient poorly.", "At Zr1, Zr2, P1 and P2, a coarser mesh of k-points may change the gradient by up to a quarter, or by 0.04 × 10²¹ V/m² where it is small."]}, "run_times": {"this_property": ["Our DFT code, r²SCAN single point with electric field gradients, 2 runs (8 atoms): 10 s (1,568 k-points) and 12 s (3,125 k-points) on 16 vCPUs (Intel Xeon).", "Our DFT code, r²SCAN single point (8 atoms, 675 k-points): 16 s on 4 vCPUs (Intel Xeon).", "Together these used 6.9 vCPU-minutes."]}}